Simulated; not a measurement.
{"material": "amorphous SiO₂/largely crystalline HfO₂ with an oxide layer of 50% Tc and 50% Yb", "family": "dipole layers between amorphous silica and largely crystalline hafnia", "design": {"dopant": "Tc", "codopant": "Yb", "share": 50}, "added_cations_1e14_per_cm2": {"Tc": 3.63, "Yb": 3.63}, "method": "Learned potentials made this structure. NEP89 quenched the two films, and PET-MAD relaxed them, and then, with every mass set to 25 u, melted the middle of the stack at 5000 K, held it at 3200 K for 4.5 ps, cooled it to 1400 K in 9 ps and then to 100 K, and relaxed it. r²SCAN in VASP at 420 eV (PAW, Γ point, dipole correction) then relaxed it for up to 12 steps, towards 0.12 eV/Å. Atoms tagged 0 stayed where the potentials put them, and those tagged 2 moved as one body. A threshold shift is the vacuum step of a blank, which is the same stack with a layer of HfO₂, less this stack's. The learned potential is poor for open 4f shells, so it melted Lu in place of Yb, and only the DFT relaxation tells the two apart. There Yb is trivalent, with its 4f electrons held in the core, so their levels are left out of the gap. In trials with Tc alone, no chain of bonds joined the silica to the hafnia in 8 of 11 cells. The shift of such a cell is that of two separate faces with the oxide between them, and not of a bonded gate stack. Our DFT code has no PAW file of Eu, Gd or Yb with 4f in the core, so VASP calculated these cells. The undoped ones are our DFT code's.", "check_against_measurements": "This method missed its check: for six elements, differences between mean shifts were 0.32 V off, where 0.25 was allowed and predicting no change gives 0.44. That supports a large change's direction, and not its size. The other quantities are unchecked. No measured shift was compared for Tc. No measured shift was compared for Yb.", "limits": "There is no silicon channel, gate metal or fixed charge, and the layer was put at the interface by hand. The potentials have no explicit long-range electrostatics. PET-MAD's energies favour large dipoles more than r²SCAN's do, so it probably exaggerates differences between layers. The slab's free faces can set its gap. The melt's height is fixed by an assumed volume for each oxide, which the added thickness mostly repeats.", "note": "This is one small glass. Its step scatters from glass to glass by 0.6 to 1.2 V, depending on the layer, so only the mean of many is a prediction. A state's shares are of its weight inside VASP's PAW spheres, and another division would give other shares.", "zero_of_the_shifts": "The blank only adds HfO₂ to HfO₂, which should shift nothing, yet its vacuum step lies 0.26 ± 0.05 V from that of the stack with no layer, for an unknown cause. So the zero of these shifts is unsure by about that much, and those from the blank were mostly more negative than the measured ones.", "r2SCAN": {"vacuum_step_hafnia_less_silica_eV": 0.442, "slab_gap_eV": 0.683, "highest_filled_state_shares": {"Si": 0.0, "O": 0.95, "Hf": 0.05, "Tc": 0.0, "Yb": 0.0}, "lowest_empty_state_shares": {"Si": 0.01, "O": 0.4, "Hf": 0.0, "Tc": 0.59, "Yb": 0.0}, "threshold_shift_V": -1.815, "largest_force_left_eV_per_angstrom": 1.138, "dopants": {"Tc": {"effective_coordination_number": 3.9, "oxygen_bond_angstrom": 1.717, "share_of_its_oxygens_on_Si": 0.12, "share_of_its_oxygens_on_Hf": 0.25}, "Yb": {"effective_coordination_number": 5.11, "oxygen_bond_angstrom": 2.185, "share_of_its_oxygens_on_Si": 0.5, "share_of_its_oxygens_on_Hf": 0.31}}, "Si_O_Si_bridges": 42, "oxygens_on_one_Si": 12, "O_O_bonds": 0}, "structure_from_the_learned_potentials": {"cell_angstrom": [10.5, 10.5, 31.0], "elements": "Si Si Si O Si O Si O O O O Si Si Si Si O O Si O Si Si O O Si O Si O O Si O O Si O Si O Si Si O Si Si Si O O O O O O O O Si O O O O Si O O O O O O O O O O O O O O O O O O Hf Hf O O O O O O O O O Hf O O O O O O O O Hf O O O Hf O Hf O O Hf O Hf Hf Hf O O O Hf O O Hf Hf O O Hf O O Hf Hf O O O Hf Hf O O Hf Hf O Hf O O O O Hf Hf O O Hf O O O O O O O O O O Tc O Yb O O Tc Yb O Yb O O O O O Tc Yb O O Tc O", "tags": "1011110001110111010111011010011010000100011100000101010010010000010101112111121121112221222121112212112211222222221122221121211112112121121212211111111111111111111111111111", "positions_angstrom": [[2.832, 6.207, 11.687], [4.583, 10.281, 6.385], [5.698, 7.117, 11.511], [0.736, 0.04, 11.431], [7.147, 7.303, 13.991], [8.187, 3.934, 10.385], [7.96, 3.932, 8.77], [3.571, 0.845, 5.627], [2.392, 4.998, 7.889], [2.02, 2.326, 13.501], [5.96, 6.71, 9.98], [7.23, 1.651, 15.838], [2.43, 1.911, 6.144], [4.349, 9.705, 11.702], [4.888, 2.245, 10.906], [2.596, 0.934, 9.919], [4.439, 0.126, 7.987], [2.978, 3.432, 12.864], [9.932, 1.533, 7.643], [5.539, 2.6, 13.658], [9.616, 10.296, 11.212], [5.618, 8.733, 11.531], [4.771, 2.489, 9.165], [1.846, 10.093, 10.316], [6.016, 2.676, 12.037], [3.667, 1.329, 8.789], [3.022, 6.129, 10.054], [2.744, 3.464, 5.715], [8.448, 7.494, 6.941], [9.227, 7.113, 16.902], [3.824, 9.646, 13.239], [3.612, 7.319, 6.672], [2.392, 6.526, 15.832], [7.721, 10.218, 6.203], [0.664, 5.128, 6.023], [2.115, 6.365, 8.72], [6.062, 6.389, 8.41], [6.788, 2.766, 14.696], [2.249, 4.91, 6.264], [8.604, 1.15, 8.496], [9.87, 1.815, 6.039], [3.538, 2.937, 11.406], [0.968, 9.32, 9.18], [9.648, 8.611, 10.815], [9.361, 3.34, 5.702], [0.924, 1.578, 5.574], [7.606, 2.42, 8.312], [9.434, 7.773, 8.219], [8.337, 8.736, 5.901], [10.425, 8.085, 9.415], [4.711, 6.505, 7.55], [4.882, 0.616, 11.083], [7.852, 10.403, 7.816], [8.825, 0.06, 12.546], [9.651, 4.77, 6.445], [9.295, 4.494, 8.018], [0.685, 6.663, 9.459], [6.132, 10.405, 5.858], [3.072, 6.178, 5.615], [0.428, 3.457, 10.894], [4.128, 8.732, 6.085], [7.008, 7.414, 7.635], [8.808, 6.131, 6.111], [6.715, 4.896, 8.4], [2.352, 7.602, 7.681], [6.949, 6.717, 12.484], [8.712, 0.802, 5.46], [1.792, 7.317, 12.138], [2.51, 1.845, 7.771], [9.03, 0.706, 9.993], [4.377, 6.469, 12.147], [2.321, 4.871, 12.491], [8.647, 1.707, 25.467], [3.571, 6.886, 21.356], [8.25, 10.324, 21.436], [0.499, 9.416, 14.022], [2.503, 4.937, 20.736], [8.617, 3.458, 23.512], [6.36, 10.263, 19.435], [3.375, 10.139, 15.945], [0.963, 8.693, 25.54], [2.318, 2.064, 21.088], [7.324, 1.627, 21.114], [1.17, 5.63, 18.218], [4.772, 5.195, 23.997], [8.651, 8.699, 25.476], [8.614, 10.446, 23.52], [1.667, 3.815, 16.168], [5.892, 3.449, 23.7], [3.402, 1.7, 25.479], [8.62, 6.957, 23.511], [4.653, 1.601, 21.904], [0.647, 6.952, 23.711], [3.822, 3.446, 21.293], [1.477, 10.177, 20.957], [9.951, 5.264, 21.904], [3.403, 8.69, 25.467], [7.361, 6.948, 25.093], [1.709, 7.314, 20.752], [10.027, 5.203, 23.998], [4.88, 3.139, 19.675], [9.313, 4.387, 16.588], [7.356, 3.453, 25.093], [3.368, 6.929, 23.519], [8.36, 6.923, 21.436], [3.43, 0.113, 21.234], [10.027, 8.698, 24.01], [3.362, 10.452, 23.522], [3.363, 3.44, 23.513], [3.401, 5.186, 25.473], [10.028, 1.701, 24.005], [0.96, 1.701, 25.535], [0.958, 5.201, 25.531], [7.359, 10.45, 25.101], [5.07, 9.861, 14.949], [7.868, 3.29, 19.292], [0.64, 3.451, 23.714], [2.112, 10.447, 25.11], [6.212, 8.696, 25.524], [0.641, 10.448, 23.727], [8.526, 3.482, 21.186], [0.341, 8.718, 20.064], [6.206, 5.2, 25.522], [3.597, 0.02, 19.208], [8.648, 5.207, 25.464], [0.638, 5.419, 20.286], [6.412, 2.045, 19.249], [9.722, 6.954, 19.882], [9.751, 1.692, 21.913], [2.111, 6.943, 25.104], [0.561, 1.514, 20.394], [1.1, 1.514, 18.433], [4.771, 1.7, 24.003], [9.751, 8.699, 21.909], [6.209, 1.706, 25.526], [9.566, 10.417, 19.9], [4.204, 8.765, 21.842], [4.779, 8.694, 24.0], [2.25, 10.469, 17.66], [5.886, 10.45, 23.716], [7.472, 5.188, 21.273], [2.111, 3.447, 25.102], [5.893, 6.945, 23.702], [4.67, 5.272, 21.909], [7.237, 8.585, 21.271], [6.966, 0.105, 15.281], [10.358, 6.033, 14.634], [1.044, 0.759, 15.999], [6.486, 1.819, 17.24], [3.832, 4.971, 17.572], [5.873, 8.072, 14.532], [4.341, 3.7, 13.782], [2.309, 5.256, 16.932], [8.864, 1.58, 15.871], [2.095, 0.341, 14.2], [3.087, 9.182, 10.81], [9.23, 3.266, 13.02], [5.852, 8.684, 18.814], [0.016, 7.667, 13.004], [5.346, 8.983, 17.211], [9.12, 10.217, 14.558], [1.185, 8.996, 18.256], [4.881, 1.19, 14.079], [4.677, 7.616, 19.59], [9.748, 5.751, 11.952], [7.22, 7.735, 18.622], [9.554, 4.086, 11.596], [0.109, 2.393, 16.791], [8.536, 8.122, 14.136], [10.384, 3.507, 20.061], [9.086, 5.879, 15.788], [7.47, 5.934, 14.955]]}, "structure_after_r2SCAN": {"cell_angstrom": [10.5, 10.5, 31.0], "elements": "Si Si Si O Si O Si O O O O Si Si Si Si O O Si O Si Si O O Si O Si O O Si O O Si O Si O Si Si O Si Si Si O O O O O O O O Si O O O O Si O O O O O O O O O O O O O O O O O O Hf Hf O O O O O O O O O Hf O O O O O O O O Hf O O O Hf O Hf O O Hf O Hf Hf Hf O O O Hf O O Hf Hf O O Hf O O Hf Hf O O O Hf Hf O O Hf Hf O Hf O O O O Hf Hf O O Hf O O O O O O O O O O Tc O Yb O O Tc Yb O Yb O O O O O Tc Yb O O Tc O", "tags": "1011110001110111010111011010011010000100011100000101010010010000010101112111121121112221222121112212112211222222221122221121211112112121121212211111111111111111111111111111", "positions_angstrom": [[2.861, 6.383, 11.616], [4.583, 10.281, 6.385], [5.765, 7.218, 11.496], [0.85, 0.021, 11.428], [7.161, 7.57, 14.003], [8.294, 3.89, 10.376], [7.96, 3.932, 8.77], [3.571, 0.845, 5.627], [2.392, 4.998, 7.889], [1.961, 2.716, 13.768], [6.0, 6.7, 9.99], [7.437, 2.133, 15.451], [2.43, 1.911, 6.144], [4.52, 9.813, 11.576], [4.864, 2.337, 10.851], [2.608, 0.931, 9.919], [4.439, 0.126, 7.987], [3.011, 3.623, 12.896], [9.932, 1.533, 7.643], [5.684, 2.973, 13.394], [9.692, 10.34, 11.225], [5.779, 8.833, 11.399], [4.771, 2.489, 9.165], [1.933, 10.037, 10.286], [6.026, 3.029, 11.75], [3.667, 1.329, 8.789], [3.085, 6.191, 10.002], [2.744, 3.464, 5.715], [8.448, 7.494, 6.941], [9.453, 7.43, 16.64], [3.994, 9.896, 13.094], [3.612, 7.319, 6.672], [2.375, 7.33, 15.075], [7.721, 10.218, 6.203], [0.664, 5.128, 6.023], [2.115, 6.365, 8.72], [6.062, 6.389, 8.41], [7.013, 3.211, 14.262], [2.249, 4.91, 6.264], [8.604, 1.15, 8.496], [9.87, 1.815, 6.039], [3.446, 2.79, 11.521], [1.018, 9.289, 9.171], [9.667, 8.666, 10.795], [9.361, 3.34, 5.702], [0.924, 1.578, 5.574], [7.606, 2.42, 8.312], [9.434, 7.773, 8.219], [8.337, 8.736, 5.901], [10.436, 8.085, 9.415], [4.711, 6.505, 7.55], [5.052, 0.713, 10.96], [7.852, 10.403, 7.816], [9.002, 0.157, 12.594], [9.651, 4.77, 6.445], [9.295, 4.494, 8.018], [0.678, 6.644, 9.436], [6.132, 10.405, 5.858], [3.072, 6.178, 5.615], [0.594, 3.717, 10.569], [4.128, 8.732, 6.085], [7.008, 7.414, 7.635], [8.808, 6.131, 6.111], [6.715, 4.896, 8.4], [2.352, 7.602, 7.681], [6.955, 6.842, 12.544], [8.712, 0.802, 5.46], [1.745, 7.467, 11.925], [2.51, 1.845, 7.771], [9.1, 0.727, 9.985], [4.375, 6.708, 12.121], [2.362, 5.021, 12.377], [8.528, 2.647, 24.748], [3.489, 7.806, 20.689], [8.157, 11.306, 20.68], [0.618, 9.416, 13.922], [2.428, 5.889, 20.039], [8.498, 4.398, 22.794], [6.521, 11.249, 18.997], [3.371, 10.7, 15.55], [0.843, 9.633, 24.822], [2.21, 3.0, 20.294], [7.264, 2.638, 20.546], [1.289, 6.506, 17.544], [4.652, 6.135, 23.278], [8.531, 9.639, 24.758], [8.495, 11.386, 22.802], [2.053, 4.599, 15.686], [5.772, 4.388, 22.982], [3.282, 2.64, 24.76], [8.501, 7.897, 22.793], [4.538, 2.542, 21.187], [0.528, 7.891, 22.993], [3.708, 4.381, 20.58], [1.362, 11.147, 20.195], [9.871, 6.202, 21.199], [3.283, 9.63, 24.748], [7.242, 7.888, 24.374], [1.625, 8.247, 20.086], [9.908, 6.143, 23.28], [4.771, 4.079, 18.975], [9.43, 4.711, 16.446], [7.236, 4.393, 24.374], [3.249, 7.869, 22.8], [8.306, 7.777, 20.753], [3.297, 1.055, 20.597], [9.908, 9.638, 23.291], [3.242, 11.392, 22.804], [3.243, 4.379, 22.794], [3.281, 6.126, 24.754], [9.908, 2.641, 23.286], [0.841, 2.641, 24.817], [0.838, 6.141, 24.812], [7.239, 11.39, 24.382], [5.233, 10.33, 14.838], [7.736, 4.237, 18.678], [0.52, 4.391, 22.996], [1.993, 11.386, 24.392], [6.092, 9.636, 24.806], [0.521, 11.388, 23.008], [8.477, 4.416, 20.52], [0.246, 9.632, 19.46], [6.087, 6.139, 24.804], [3.601, 0.822, 18.615], [8.528, 6.147, 24.745], [0.581, 6.337, 19.577], [6.321, 2.957, 18.701], [9.667, 7.85, 19.217], [9.713, 2.59, 21.159], [1.991, 7.882, 24.385], [0.465, 2.481, 19.552], [1.151, 2.376, 17.564], [4.651, 2.64, 23.284], [9.573, 9.658, 21.197], [6.089, 2.646, 24.807], [9.469, 11.352, 19.163], [4.085, 9.703, 21.162], [4.659, 9.634, 23.282], [2.225, 11.163, 17.175], [5.767, 11.39, 22.998], [7.394, 6.103, 20.599], [1.992, 4.387, 24.383], [5.774, 7.885, 22.984], [4.563, 6.189, 21.213], [7.106, 9.422, 20.444], [7.183, 0.534, 15.052], [10.316, 6.055, 14.382], [0.862, 0.979, 15.391], [6.607, 2.473, 16.759], [4.031, 6.208, 16.953], [5.964, 8.508, 14.45], [4.441, 4.002, 13.638], [2.481, 6.17, 16.304], [9.053, 2.099, 15.451], [2.106, 0.402, 13.796], [3.258, 9.216, 10.709], [9.713, 3.36, 12.888], [6.11, 9.543, 18.489], [0.004, 7.745, 12.94], [5.464, 9.972, 16.931], [9.42, 10.462, 14.689], [1.067, 9.733, 17.651], [5.11, 1.53, 13.792], [4.907, 8.43, 19.113], [9.771, 5.858, 11.739], [7.402, 8.616, 17.987], [9.75, 4.193, 11.429], [0.468, 2.948, 15.598], [8.634, 8.243, 14.121], [10.327, 4.454, 19.366], [9.119, 6.162, 15.632], [7.392, 6.25, 15.063]]}, "run_times": ["melt and quench of 2 cells with the learned potential PET-MAD, 64 runs (172 atoms): 3,918 to 6,129 s each on 4 vCPUs (AMD EPYC).", "r²SCAN relaxation in VASP, 125 runs (172 atoms): 1,512 to 23,569 s each on 16 vCPUs (AMD EPYC, Intel Xeon).", "HSE06 single point in VASP, 4 runs (172 atoms): 1,584 to 2,868 s each on 16 vCPUs (AMD EPYC).", "r²SCAN relaxation in VASP, with no result as it passed its time limit, 2 runs: 24,004 s each on 16 vCPUs (AMD EPYC)."]}